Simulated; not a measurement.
{"formula": "CaZnAs", "space_group": "C2/m", "property": "orbital make-up of the electronic states", "method": {"name": "r²SCAN, with Löwdin's projections of the states", "program": "our DFT code", "known_error": "In our tests on 61 crystals, our DFT code and VASP agreed within 0.05 eV on a centre and 1 point on a share nine times in ten, but another choice of orbitals often changes a share by 10 to 60% of itself, and typically moves a centre by 0.1 eV, or by 0.3 for an early metal's d and 0.7 for a metal's p."}, "notes": ["Our DFT code projects the states on free atoms' orbitals, made orthogonal by Löwdin's method, and our own script averages over energy, so counts and shares are approximate.", "A shell's centre is the mean energy of the middle 80% of its filled states, over all its element's atoms, and its marks are the means around their 10% and 90% points. Its count includes its share of the bonds, so a formally empty shell has one too.", "In our tests against measurement (in arXiv:1505.05245 and arXiv:2007.11150), r²SCAN put the d states of Zn and Cd 1.6 to 3.2 eV too high.", "Energies are from the valence-band top, and states are counted down to −17 eV. A shell may have gaps between its marks, so its centre is a mean and needn't be a level. Weight in a distant band can pull a mark far out, and the centre too.", "The shares of the highest filled and the lowest empty state are means over any states that are degenerate with them. Those within 0.3 eV can differ, since a flatter band nearby can outweigh that state.", "The rest of the states lies in shells that aren't named, such as most elements' outer s, or in no orbital, as between the atoms. At the lowest empty state it is so large that the named shells are a poor description. Most metals' empty p shells aren't projected on, so their neighbours' counts and shares take in part of that weight.", "The empty d shell of Ca is projected on for the shares, and not for the counts.", "The d shell of Ca is wide enough to take in part of the neighbours' states, so its weight in the filled states can be too high."], "structure": {"cell": {"a": 10.035, "b": 4.213, "c": 6.537, "beta": 100.32}, "sites": [["Ca", "4i", 0.1211, 0, 0.2845], ["Zn", "4i", 0.3887, 0, 0.0662], ["As", "4i", 0.1743, 0, 0.7484]], "relaxed_in": "r²SCAN", "starting_structure": "a calculated one from the Open Quantum Materials Database"}, "values": {"filled_shells": {"Zn 3d": {"electrons_per_atom": 10.0, "centre_eV": -7.66, "lower_mark_eV": -7.9, "upper_mark_eV": -7.4}, "As 4s": {"electrons_per_atom": 1.8, "centre_eV": -11.1, "lower_mark_eV": -11.8, "upper_mark_eV": -7.4}, "As 4p": {"electrons_per_atom": 4.9, "centre_eV": -2.8, "lower_mark_eV": -5.3, "upper_mark_eV": -1.3}}, "shares_within_0.3_eV_of_the_valence_band_top_percent": {"As 4p": 51, "Ca 3d": 23, "As 4s": 1, "Zn 3d": 1, "the rest": 24}, "shares_within_0.3_eV_of_the_conduction_band_bottom_percent": {"Ca 3d": 49, "As 4s": 6, "As 4p": 5, "Zn 3d": 1, "the rest": 39}, "shares_of_the_highest_filled_state_percent": {"As 4p": 55, "Ca 3d": 24, "Zn 3d": 2, "As 4s": 2, "the rest": 18}, "shares_of_the_lowest_empty_state_percent": {"Ca 3d": 30, "As 4s": 16, "As 4p": 2, "Zn 3d": 1, "the rest": 51}}, "ground_state": {"method": "r²SCAN", "program": "our DFT code", "energy_above_hull_meV_per_atom": 80, "magnetic_order": "none"}, "notes_on_the_results": {"notes": ["The remaining notes are on the crystal's structure and ground state.", "At its size, the gap in r²SCAN is typically 20 to 40% too narrow, by our tests, and can be under half the real one."]}, "run_times": {"this_property": ["Our DFT code, r²SCAN single point with density of states, 2 runs (6 atoms, 320 k-points, 1,764-point k-mesh for the density of states): 16 to 19 s each on 16 vCPUs (AMD EPYC).", "Of these, the runs added for the analysis of the shells (methods run: r²SCAN) used 5.1 vCPU-minutes.", "Of these, the runs added for the analysis of the band edges (methods run: r²SCAN) used 4.3 vCPU-minutes.", "A calculation may also rest on runs that weren't added for it."]}}